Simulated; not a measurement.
{"formula": "NbTeSe4", "space_group": "C2/c", "property": "Bader charges", "method": {"name": "r²SCAN+rVV10, with Bader's analysis of the density", "program": "our DFT code", "known_error": "In our tests on over 100 crystals, our DFT code's and VASP's mean charges of an element differed by 0.01 e in the median, and by about 0.3 e at most, in perchlorates, where our DFT code's match a calculation with all the electrons."}, "notes": ["Sites are numbered by element in the order of the structure's list, and are given only where an element's atoms differ by 0.05 e or more.", "A Bader charge is not an oxidation state: in a salt it's usually smaller, and in an alloy it also counts how the atoms share the space.", "Our own script averages the atoms' charges, and gives any maximum of the density on a bond between two like atoms of a non-metal or metalloid to those atoms.", "Electrons between the atoms, as in an electride, count as an atom's unless the density has a maximum there.", "The values leave out spin–orbit coupling."], "values": {"mean_charges_e": {"Nb": 1.62, "Te": 0.09, "Se": -0.43}, "charges_of_unlike_sites_e": {"Se1": -0.49, "Se2": -0.37}, "mean_basin_volumes_Å3": {"Nb": 12.6, "Te": 33.9, "Se": 26.1}}, "structure": {"cell": {"a": 9.019, "b": 11.196, "c": 6.347, "beta": 109.49}, "sites": [["Nb", "4e", 0, 0.0011, 0.25], ["Te", "4e", 0, 0.4694, 0.25], ["Se", "8f", 0.0681, 0.1799, 0.5327], ["Se", "8f", 0.2164, 0.1009, 0.1034]], "relaxed_in": "r²SCAN+rVV10", "starting_structure": "a calculated one from the Alexandria database"}, "ground_state": {"method": "r²SCAN+rVV10", "program": "our DFT code", "energy_above_hull_meV_per_atom": 70, "magnetic_order": "none"}, "repeats": [{"of": "Bader's analysis", "report": ["The program critic2 divided VASP's r²SCAN+rVV10 density of our DFT code's structure among the atoms by Bader's method.", "Bader charges, in e, as each element's mean: Nb +1.58, Te +0.09 and Se −0.42.", "Where an element's atoms differ, their charges by site are: Se1 −0.48 and Se2 −0.35."]}], "run_times": {"this_property": ["Our DFT code, r²SCAN+rVV10 single point with Bader charges (12 atoms, 288 k-points): 28 s on 16 vCPUs (AMD EPYC)."]}}